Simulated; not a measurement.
{"material": "amorphous SiO₂/largely crystalline HfO₂ with an oxide layer of 75% Ba and 25% Nb", "family": "dipole layers between amorphous silica and largely crystalline hafnia", "design": {"dopant": "Nb", "codopant": "Ba", "share": 75}, "added_cations_1e14_per_cm2": {"Ba": 5.44, "Nb": 1.81}, "method": "Learned potentials made this structure. NEP89 quenched the two films, and PET-MAD relaxed them, and then, with every mass set to 25 u, melted the middle of the stack at 5000 K, held it at 3200 K for 4.5 ps, cooled it to 1400 K in 9 ps and then to 100 K, and relaxed it. r²SCAN at 500 eV (PAW, Γ point, dipole correction) then relaxed it for up to 12 steps, towards 0.12 eV/Å. Atoms tagged 0 stayed where the potentials put them, and those tagged 2 moved as one body. The undoped stacks' and crystalline oxides' values were calculated beforehand in the DFT code, with the same PAW files. A threshold shift is the vacuum step of a blank, which is the same stack with a layer of HfO₂, less this stack's.", "check_against_measurements": "This method missed its check: for six elements, differences between mean shifts were 0.32 V off, where 0.25 was allowed and predicting no change gives 0.44. That supports a large change's direction, and not its size. The other quantities are unchecked. No measured shift was compared for Ba. No measured shift was compared for Nb.", "limits": "There is no silicon channel, gate metal or fixed charge, and the layer was put at the interface by hand. The potentials have no explicit long-range electrostatics. PET-MAD's energies favour large dipoles more than r²SCAN's do, so it probably exaggerates differences between layers. The slab's free faces can set its gap. The melt's height is fixed by an assumed volume for each oxide, which the added thickness mostly repeats.", "note": "This is one small glass. Its step scatters from glass to glass by 0.6 to 1.2 V, depending on the layer, so only the mean of many is a prediction. A state's shares are as the DFT code divides it among the atoms, and another division would give other shares.", "zero_of_the_shifts": "The blank only adds HfO₂ to HfO₂, which should shift nothing, yet its vacuum step lies 0.26 ± 0.05 V from that of the stack with no layer, for an unknown cause. So the zero of these shifts is unsure by about that much, and those from the blank were mostly more negative than the measured ones.", "threshold_shift_of_all_cells_V": {"mean": -1.18, "standard_error": 0.075, "cells": 127, "mean_from_the_stack_with_no_layer": -0.92}, "r2SCAN": {"vacuum_step_hafnia_less_silica_eV": 0.427, "slab_gap_eV": 3.677, "highest_filled_state_shares": {"O": 0.95, "Si": 0.0, "Hf": 0.05, "Ba": 0.0, "Nb": 0.0}, "lowest_empty_state_shares": {"O": 0.33, "Si": 0.01, "Hf": 0.05, "Ba": 0.01, "Nb": 0.59}, "threshold_shift_V": -1.844, "largest_force_left_eV_per_angstrom": 0.07, "dopants": {"Ba": {"effective_coordination_number": 5.52, "oxygen_bond_angstrom": 2.711, "share_of_its_oxygens_on_Si": 0.64, "share_of_its_oxygens_on_Hf": 0.39}, "Nb": {"effective_coordination_number": 4.89, "oxygen_bond_angstrom": 1.947, "share_of_its_oxygens_on_Si": 0.09, "share_of_its_oxygens_on_Hf": 0.82}}, "Si_O_Si_bridges": 42, "oxygens_on_one_Si": 12, "O_O_bonds": 0}, "structure_from_the_learned_potentials": {"cell_angstrom": [10.5, 10.5, 30.0], "elements": "O O O O O O Si O O O O O Si Si O O Si O O Si O O Si Si O O O Si O Si Si O O O O O Si O O O Si O O Si Si Si O Si Si Si Si Si O O Si Si O O O O O Si O O Si O O O O O O O Hf O Hf Hf O Hf Hf Hf O Hf O O O O O O O Hf Hf O Hf Hf O O O O Hf O O O Hf O O O O Hf O O O O O Hf O O O Hf Hf Hf O Hf O O O Hf Hf O O O O O O O O O O Hf Hf O O O Hf O O Ba O Ba O O Nb Ba O Ba Ba Nb O O O O O O Ba", "tags": "1101110100001111010000111111010101100110101000101111100111111001100000012111212122221221212121112122112121121112211121111222212211221222212111221111111111111111111", "positions_angstrom": [[0.214, 6.944, 15.409], [3.498, 8.77, 12.346], [5.738, 10.232, 6.401], [0.005, 4.298, 15.719], [2.273, 1.81, 9.574], [5.678, 8.418, 10.757], [6.43, 6.566, 7.629], [7.593, 3.075, 16.001], [1.25, 0.537, 7.514], [0.655, 1.933, 5.394], [3.642, 8.702, 6.839], [6.142, 5.999, 9.151], [5.192, 4.683, 12.201], [5.186, 6.966, 10.098], [10.041, 1.316, 9.24], [0.958, 8.412, 11.719], [0.728, 7.141, 8.03], [6.19, 3.757, 11.252], [9.621, 7.134, 5.484], [8.644, 1.46, 8.368], [10.139, 5.967, 7.788], [3.02, 0.403, 5.721], [2.096, 4.575, 12.865], [0.883, 1.574, 13.2], [3.652, 4.201, 12.48], [7.031, 1.287, 11.323], [6.83, 0.607, 14.958], [0.414, 0.65, 16.109], [0.461, 9.756, 5.288], [1.036, 5.533, 15.676], [0.999, 1.764, 8.551], [1.401, 5.675, 11.866], [2.16, 6.698, 7.378], [0.924, 7.127, 9.623], [2.055, 5.189, 14.392], [4.944, 6.432, 6.915], [1.363, 0.512, 5.898], [7.627, 2.505, 9.141], [5.814, 9.858, 12.871], [7.773, 0.113, 8.142], [3.821, 1.21, 9.613], [8.379, 9.39, 5.972], [4.948, 6.106, 11.419], [7.14, 9.61, 7.029], [4.124, 10.233, 6.779], [3.674, 7.267, 7.55], [5.988, 8.516, 15.091], [10.28, 2.947, 6.379], [0.474, 6.901, 11.187], [5.64, 9.998, 14.547], [1.977, 9.227, 12.67], [6.477, 2.401, 10.335], [9.312, 8.571, 13.828], [0.056, 8.493, 7.435], [9.87, 8.713, 5.982], [4.788, 9.495, 11.678], [1.406, 3.088, 12.838], [1.608, 8.732, 14.172], [4.984, 2.313, 9.645], [1.88, 5.684, 17.045], [9.42, 6.784, 11.449], [9.252, 5.818, 6.431], [8.962, 2.128, 6.917], [1.696, 0.324, 12.455], [0.085, 8.447, 14.767], [9.746, 4.379, 5.788], [3.961, 7.389, 9.145], [6.796, 8.162, 7.692], [7.65, 5.815, 6.837], [4.055, 0.388, 8.272], [0.745, 3.134, 7.694], [4.131, 0.208, 10.844], [5.174, 6.694, 23.181], [3.334, 1.704, 19.027], [5.0, 0.322, 19.303], [8.759, 5.689, 19.492], [5.174, 2.81, 24.655], [6.668, 8.471, 20.516], [3.424, 4.106, 24.284], [1.641, 0.374, 19.296], [1.674, 2.81, 24.657], [6.926, 9.357, 24.282], [10.424, 0.327, 22.896], [6.924, 2.856, 22.7], [5.296, 6.18, 17.384], [5.177, 8.062, 24.652], [5.174, 0.002, 24.707], [1.617, 0.677, 17.182], [3.422, 2.855, 22.7], [1.699, 5.678, 19.2], [3.424, 9.356, 24.282], [5.909, 9.059, 18.693], [6.922, 4.106, 24.284], [10.434, 3.058, 20.576], [8.542, 9.304, 20.51], [1.602, 4.243, 20.708], [3.424, 0.328, 22.893], [8.078, 10.325, 17.516], [8.672, 6.692, 23.182], [10.428, 8.107, 22.696], [1.645, 9.475, 20.86], [8.852, 1.633, 21.084], [10.425, 9.354, 24.284], [1.699, 1.694, 21.034], [3.426, 5.579, 22.895], [8.865, 6.887, 21.136], [5.084, 1.997, 20.974], [1.674, 6.692, 23.18], [9.635, 1.6, 16.366], [8.366, 5.329, 17.529], [6.883, 0.727, 19.883], [8.675, 8.061, 24.653], [8.674, 0.003, 24.711], [7.059, 2.7, 20.491], [4.958, 9.595, 20.995], [6.144, 4.299, 19.655], [10.425, 2.854, 22.702], [8.883, 0.437, 19.286], [10.408, 8.287, 20.565], [3.294, 3.0, 20.564], [1.185, 1.315, 14.787], [5.176, 1.443, 23.182], [3.426, 8.105, 22.698], [1.674, 5.252, 24.708], [5.174, 5.252, 24.709], [9.275, 3.626, 17.152], [1.674, 1.442, 23.184], [8.676, 2.812, 24.657], [8.061, 2.379, 18.475], [3.285, 9.638, 18.897], [8.671, 5.252, 24.71], [6.923, 5.578, 22.895], [1.679, 6.916, 20.987], [6.928, 8.107, 22.697], [1.674, 8.061, 24.651], [6.927, 0.33, 22.894], [1.675, 0.002, 24.71], [3.327, 8.336, 20.581], [10.423, 4.106, 24.286], [10.429, 6.869, 19.079], [5.08, 6.957, 20.948], [3.59, 4.529, 19.237], [8.676, 1.444, 23.185], [10.422, 5.578, 22.896], [8.65, 4.109, 20.716], [3.613, 8.215, 16.603], [6.077, 4.922, 13.495], [7.358, 7.11, 12.998], [4.223, 0.037, 15.04], [9.849, 1.44, 12.819], [7.285, 1.344, 16.725], [3.464, 2.238, 16.209], [5.578, 1.291, 17.451], [7.789, 2.819, 13.447], [8.984, 10.003, 11.524], [5.142, 5.842, 19.126], [7.031, 6.817, 19.325], [10.47, 9.583, 15.929], [10.49, 9.657, 18.991], [10.421, 4.311, 18.816], [0.037, 1.698, 19.112], [3.328, 7.002, 19.01], [7.612, 7.816, 16.929]]}, "structure_after_r2SCAN": {"cell_angstrom": [10.5, 10.5, 30.0], "elements": "O O O O O O Si O O O O O Si Si O O Si O O Si O O Si Si O O O Si O Si Si O O O O O Si O O O Si O O Si Si Si O Si Si Si Si Si O O Si Si O O O O O Si O O Si O O O O O O O Hf O Hf Hf O Hf Hf Hf O Hf O O O O O O O Hf Hf O Hf Hf O O O O Hf O O O Hf O O O O Hf O O O O O Hf O O O Hf Hf Hf O Hf O O O Hf Hf O O O O O O O O O O Hf Hf O O O Hf O O Ba O Ba O O Nb Ba O Ba Ba Nb O O O O O O Ba", "tags": "1101110100001111010000111111010101100110101000101111100111111001100000012111212122221221212121112122112121121112211121111222212211221222212111221111111111111111111", "positions_angstrom": [[0.226, 6.97, 15.367], [3.542, 8.777, 12.321], [5.738, 10.232, 6.401], [0.015, 4.337, 15.681], [2.281, 1.809, 9.559], [5.7, 8.445, 10.714], [6.43, 6.566, 7.629], [7.624, 3.103, 15.975], [1.25, 0.537, 7.514], [0.655, 1.933, 5.394], [3.642, 8.702, 6.839], [6.142, 5.999, 9.151], [5.22, 4.697, 12.191], [5.201, 6.986, 10.1], [10.043, 1.312, 9.229], [1.016, 8.429, 11.696], [0.728, 7.141, 8.03], [6.193, 3.77, 11.222], [9.621, 7.134, 5.484], [8.644, 1.46, 8.368], [10.139, 5.967, 7.788], [3.02, 0.403, 5.721], [2.116, 4.596, 12.848], [0.93, 1.584, 13.177], [3.673, 4.245, 12.447], [7.037, 1.282, 11.277], [6.866, 0.634, 14.934], [0.444, 0.668, 16.087], [0.461, 9.756, 5.288], [1.053, 5.565, 15.65], [0.999, 1.764, 8.551], [1.398, 5.68, 11.84], [2.16, 6.698, 7.378], [0.941, 7.14, 9.612], [2.067, 5.23, 14.36], [4.944, 6.432, 6.915], [1.363, 0.512, 5.898], [7.633, 2.521, 9.114], [5.87, 9.848, 12.855], [7.773, 0.113, 8.142], [3.836, 1.22, 9.611], [8.379, 9.39, 5.972], [5.0, 6.14, 11.433], [7.14, 9.61, 7.029], [4.124, 10.233, 6.779], [3.674, 7.267, 7.55], [6.049, 8.537, 15.078], [10.28, 2.947, 6.379], [0.496, 6.93, 11.183], [5.694, 10.017, 14.534], [2.026, 9.247, 12.658], [6.484, 2.414, 10.314], [9.378, 8.619, 13.766], [0.056, 8.493, 7.435], [9.87, 8.713, 5.982], [4.832, 9.511, 11.666], [1.456, 3.098, 12.82], [1.653, 8.755, 14.157], [4.991, 2.33, 9.612], [1.896, 5.719, 17.016], [9.434, 6.856, 11.419], [9.252, 5.818, 6.431], [8.962, 2.128, 6.917], [1.759, 0.342, 12.431], [0.124, 8.478, 14.741], [9.746, 4.379, 5.788], [3.961, 7.389, 9.145], [6.796, 8.162, 7.692], [7.65, 5.815, 6.837], [4.055, 0.388, 8.272], [0.745, 3.134, 7.694], [4.17, 0.227, 10.838], [5.21, 6.704, 23.172], [3.37, 1.722, 19.009], [5.047, 0.33, 19.309], [8.798, 5.701, 19.487], [5.209, 2.82, 24.645], [6.715, 8.45, 20.519], [3.46, 4.116, 24.275], [1.678, 0.38, 19.293], [1.71, 2.821, 24.648], [6.961, 9.367, 24.273], [10.46, 0.337, 22.887], [6.96, 2.866, 22.691], [5.338, 6.215, 17.369], [5.212, 8.072, 24.643], [5.21, 0.012, 24.697], [1.642, 0.674, 17.164], [3.458, 2.865, 22.69], [1.733, 5.688, 19.198], [3.46, 9.366, 24.273], [5.972, 9.065, 18.695], [6.958, 4.116, 24.275], [10.47, 3.063, 20.57], [8.568, 9.316, 20.473], [1.634, 4.255, 20.692], [3.46, 0.338, 22.883], [8.132, 10.356, 17.486], [8.708, 6.702, 23.173], [10.463, 8.117, 22.686], [1.687, 9.489, 20.854], [8.893, 1.646, 21.063], [10.46, 9.364, 24.274], [1.739, 1.709, 21.019], [3.461, 5.589, 22.886], [8.885, 6.91, 21.118], [5.112, 2.0, 20.966], [1.709, 6.702, 23.171], [9.676, 1.631, 16.334], [8.41, 5.352, 17.508], [6.923, 0.774, 19.853], [8.71, 8.071, 24.644], [8.709, 0.013, 24.702], [7.087, 2.72, 20.5], [5.013, 9.59, 20.983], [6.164, 4.282, 19.618], [10.461, 2.864, 22.693], [8.919, 0.454, 19.268], [10.442, 8.3, 20.558], [3.329, 3.007, 20.556], [1.221, 1.315, 14.761], [5.211, 1.453, 23.172], [3.461, 8.116, 22.688], [1.71, 5.262, 24.698], [5.209, 5.262, 24.7], [9.314, 3.657, 17.144], [1.71, 1.452, 23.175], [8.711, 2.822, 24.648], [8.108, 2.395, 18.441], [3.331, 9.652, 18.892], [8.706, 5.262, 24.701], [6.958, 5.588, 22.885], [1.716, 6.928, 20.969], [6.963, 8.117, 22.687], [1.709, 8.071, 24.642], [6.962, 0.34, 22.885], [1.711, 0.012, 24.7], [3.364, 8.344, 20.576], [10.459, 4.116, 24.277], [10.464, 6.884, 19.073], [5.108, 6.942, 20.925], [3.619, 4.537, 19.221], [8.712, 1.454, 23.176], [10.458, 5.589, 22.887], [8.682, 4.121, 20.698], [3.662, 8.218, 16.618], [6.109, 4.908, 13.486], [7.371, 7.122, 13.1], [4.265, 0.043, 14.994], [9.904, 1.444, 12.763], [7.323, 1.38, 16.729], [3.486, 2.221, 16.259], [5.608, 1.267, 17.429], [7.818, 2.776, 13.447], [9.034, 9.981, 11.504], [5.172, 5.848, 19.108], [7.06, 6.801, 19.323], [10.487, 9.608, 15.899], [10.533, 9.665, 18.987], [10.453, 4.32, 18.802], [0.08, 1.715, 19.09], [3.363, 7.009, 18.996], [7.66, 7.847, 16.961]]}, "run_times": ["melt and quench of 2 cells with the learned potential PET-MAD, 64 runs (163 atoms): 2,901 to 10,385 s each on 4 vCPUs (AMD EPYC, Intel Xeon).", "r²SCAN relaxation, 127 runs (163 atoms): 127 to 1,508 s each on 16 vCPUs (AMD EPYC, Intel Xeon).", "HSE06 single point, 4 runs (163 atoms): 476 to 915 s each on 16 vCPUs (AMD EPYC, Intel Xeon)."]}